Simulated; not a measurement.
{"formula": "Tm2Te5", "space_group": "Cmcm", "property": "optical response and colour of a metal", "method": {"name": "r²SCAN+rVV10", "program": "our DFT code", "known_error": "In our tests on 21 metals, its reflectance near 633 nm missed the measured one by 4 percentage points in the median, but by 19 to 28 in copper, TiN and AuAl₂, and in an earlier test by 38 in VN."}, "notes": ["The spectrum is that of independent particles, without local fields or spin–orbit coupling. The free electrons' damping isn't calculated, but taken as 0.1 eV. The transitions between bands are smeared by 0.1 eV, and their lifetimes, which would smooth peaks and dips, are left out.", "The lowest plasmon is taken as the first energy at which ε₁ rises through zero with an ε₂ under 2, or under 5 if that zero is sharp. The strongest peak of energy loss can lie far higher.", "The remaining notes are on the crystal's structure and ground state.", "Tm is calculated as trivalent, with its 4f electrons held in the core, so their moment and levels are left out. Its PAW file is pslibrary's, regenerated with an added f projector that was set by agreement with VASP.", "The ground state's values with spin–orbit coupling are our DFT code's without it, plus the changes that VASP finds in r²SCAN, since our DFT code can't add it with our PAW files that hold 4f electrons in the core."], "values": {"unscreened_plasma_energy_of_free_electrons_eV": 5.72, "least_unscreened_plasma_energy_over_polarisations_eV": 0.14, "polarisation_of_plasmon_and_onset": "along a", "lowest_plasmon_eV": 2.33, "interband_onset_eV": null, "width_of_clear_window_above_plasmon_eV": 0.0, "reflectance_percent": {"450 nm": 30, "550 nm": 34, "633 nm": 56, "650 nm": 58}, "permittivity_at_633_nm": {"ε1": -0.22, "ε2": 3.3}, "dip_in_reflectance": {"wavelength_nm": 500, "reflectance_percent": 23}, "interband_ε2": {"0.5 eV": 22, "0.75 eV": 17, "1 eV": 7.1, "1.25 eV": 5.1, "1.5 eV": 4.1, "2 eV": 2.8, "3 eV": 8.2, "5 eV": 12}, "plasmonic_quality_−ε1/ε2_at_633_nm": 0.07, "colour_CIELAB": {"L*": 68, "a*": 20, "b*": 11, "C*": 23}, "sunlight_absorbed_by_an_opaque_piece_percent": 45, "daylight_through_a_10_nm_film_percent": 59, "width_of_hyperbolic_range_eV": 1.8, "absorption_of_a_small_sphere_in_water_um2_per_um3": {"400 to 700 nm": 20, "700 to 1350 nm": 3.1}, "mean_interband_ε2_from_800_to_2500_nm": 11}, "structure": {"cell": {"a": 4.338, "b": 42.94, "c": 4.315}, "sites": [["Tm", "4c", 0, 0.0994, 0.25], ["Tm", "4c", 0, 0.3072, 0.25], ["Te", "4c", 0, 0.1733, 0.25], ["Te", "4c", 0, 0.3787, 0.25], ["Te", "4c", 0, 0.5434, 0.25], ["Te", "4c", 0, 0.7502, 0.25], ["Te", "4c", 0, 0.9567, 0.25]], "relaxed_in": "r²SCAN+rVV10", "starting_structure": "a calculated one from the Materials Project"}, "ground_state": {"method": "r²SCAN+rVV10", "program": "our DFT code", "energy_above_hull_meV_per_atom": 28, "magnetic_order_without_4f_moments": "none"}, "notes_on_the_results": {"notes": ["A reflectance is a flat surface's at normal incidence, and the colour is that of its mirror reflection in daylight. They and ε are means over polarisations. The film is free-standing, and the sunlight is AM1.5G. The sphere is far smaller than the wavelength, and a value for a range is a mean over photon energy. The dip is the lowest clear local minimum from 390 to 750 nm, and its place is only rough.", "The crystal is so anisotropic that the film is calculated from the whole tensor of ε, and not from its mean. The film's value is the daylight that passes through flat grains which are much wider than the wavelength, averaged over all their orientations, for unpolarised light that falls face on. A single crystal 10 nm thick would pass 52 to 68%, depending on its orientation. A film whose grains are far smaller than its thickness would pass 59%, by Bruggeman's effective medium. We haven't tested either model of the grains against a measured film, and grains of a size between them can give a value outside both.", "The free electrons' plasma energy is 5.72 eV (7.0 along a, 0.1 along b and 7.0 along c). The plasmon is given for light polarised along a, where the crystal conducts best. With the transitions between bands, the lowest plasmon lies at 2.33 eV, where that polarisation's ε₁ rises through zero and ε₂, with the free electrons' part, is 3.4. With such a loss a zero counts only if its width is under a fifth of its energy, and this one's width is 0.45 eV. By axis, the lowest plasmons are: 2.33 eV along a, none under 8 eV along b and 2.33 eV along c.", "Up to 8 eV, the mean ε₂ of the transitions between bands has local peaks of 27 at 0.6 eV and 14 at 4.4 eV. For light polarised along a, the ε₂ of the transitions between bands is already over 1 at 0.3 eV, the lowest energy that is looked at, so no onset is given. It is over 1 at the plasmon, so no clear window, in which it would stay under 1, opens there.", "At 633 nm, by axis, ε is −6.2 + 3.9i along a, 12 + 2.1i along b and −6.0 + 3.9i along c. Depending on the polarisation, it reflects 69% along a, 30% along b and 69% along c, a contrast of 39 points.", "Between 0.5 and 5 eV, a small sphere of it in water absorbs with its most prominent peak at 2.13 eV, where its cross-section for each volume is 44 μm² per μm³ and ε is −3.1 + 3.4i for the polarisation that absorbs most. The sphere's plasmon needs ε₁ near −3.5 and a small ε₂.", "From 0.3 eV, the lowest energy that is looked at, to 2.10 eV the crystal is hyperbolic: ε₁ is negative for one polarisation and positive for another, and in both larger in size than ε₂. The loss matters least at 1.00 eV, where ε is −48 + 15i along a, 11 + 0.99i along b and −48 + 15i along c. Its upper end is set by the negative ε₁, and just beyond it ε is −3.5 + 3.5i along a.", "Local fields would change ε most for light polarised perpendicular to its layers. The 4f electrons of Tm are held in the core, so every transition from or to them is missing."]}, "run_times": {"this_property": ["Our DFT code, r²SCAN+rVV10 single point with independent-particle optics (14 atoms, 180 k-points, 235 bands, k·p interpolation between the k-points): 2.3 min on 16 vCPUs (AMD EPYC)."]}}